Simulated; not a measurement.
{"formula": "Cs2KYF6", "space_group": "Fm-3m", "property": "orbital make-up of the electronic states", "method": {"name": "r²SCAN, with Löwdin's projections of the states", "program": "our DFT code", "known_error": "In our tests on 61 crystals, our DFT code and VASP agreed within 0.05 eV on a centre and 1 point on a share nine times in ten, but another choice of orbitals often changes a share by 10 to 60% of itself, and typically moves a centre by 0.1 eV, or by 0.3 for an early metal's d and 0.7 for a metal's p."}, "notes": ["Our DFT code projects the states on free atoms' orbitals, made orthogonal by Löwdin's method, and our own script averages over energy, so counts and shares are approximate.", "A shell's centre is the mean energy of the middle 80% of its filled states, over all its element's atoms, and its marks are the means around their 10% and 90% points. Its count includes its share of the bonds, so a formally empty shell has one too.", "What a shell has below the lowest energy that is counted, as in the 2s bands of N, O and F, is left out, so its count can be short.", "Energies are from the valence-band top, and states are counted down to −12 eV, or −17 for Cs 5p and K 3p. A shell may have gaps between its marks, so its centre is a mean and needn't be a level. Weight in a distant band can pull a mark far out, and the centre too.", "The shares of the highest filled and the lowest empty state are means over any states that are degenerate with them. Those within 0.3 eV can differ, since a flatter band nearby can outweigh that state.", "The empty d shell of Cs isn't projected on, so the other atoms' shares take in part of that weight.", "The d shell of Y is wide enough to take in part of the neighbours' states, so its weight in the filled states can be too high.", "These states are calculated without spin–orbit coupling, which would split Cs 5p.", "The remaining notes are on the crystal's structure and ground state.", "The gap of a halide in r²SCAN is typically 25 to 35% too narrow, by our tests."], "caution": "Some of these results are doubtful; see the notes after them.", "structure": {"cell": {"a": 9.436}, "sites": [["Cs", "8c", 0.25, 0.25, 0.25], ["K", "4a", 0, 0, 0], ["Y", "4b", 0.5, 0.5, 0.5], ["F", "24e", 0.2704, 0, 0]], "relaxed_in": "r²SCAN", "starting_structure": "a measured one from the Crystallography Open Database"}, "values": {"filled_shells": {"Cs 5p": {"electrons_per_atom": 5.9, "centre_eV": -4.56, "lower_mark_eV": -4.7, "upper_mark_eV": -4.2}, "K 3p": {"electrons_per_atom": 6.0, "centre_eV": -8.67, "lower_mark_eV": -8.7, "upper_mark_eV": -8.6}, "Y 4d": {"electrons_per_atom": 1.0, "centre_eV": -1.13, "lower_mark_eV": -2.7, "upper_mark_eV": -0.9}, "F 2p": {"electrons_per_atom": 5.7, "centre_eV": -0.52, "lower_mark_eV": -1.2, "upper_mark_eV": -0.1}}, "shares_within_0.3_eV_of_the_valence_band_top_percent": {"F 2p": 98, "the rest": 2}, "shares_within_0.3_eV_of_the_conduction_band_bottom_percent": {"F 2p": 1, "the rest": 99}, "shares_of_the_highest_filled_state_percent": {"F 2p": 100}, "shares_of_the_lowest_empty_state_percent": {"the rest": 100}}, "ground_state": {"method": "r²SCAN", "program": "our DFT code", "energy_above_hull_meV_per_atom": 0, "magnetic_order": "none"}, "notes_on_the_results": {"notes": ["The highest energy at which Cs 5p holds most of the states is −4.34 eV, and the next band begins 2.85 eV above that. The highest energy at which K 3p holds most of the states is −8.64 eV, and the next band begins 3.80 eV above that.", "The rest of the states lies in shells that aren't named, such as most elements' outer s, or in no orbital, as between the atoms. At the conduction-band bottom it is so large that the named shells are a poor description. Most metals' empty p shells aren't projected on, so their neighbours' counts and shares take in part of that weight."]}, "run_times": {"this_property": ["Our DFT code, r²SCAN single point with density of states (10 atoms, 5×5×5 k-mesh, 10×10×10 k-mesh for the density of states): 6 s on 16 vCPUs (AMD EPYC)."]}}